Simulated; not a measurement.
{"formula": "Be3Mn4Si3O12S", "space_group": "P-43n", "property": "relaxed structure and ground state", "method": {"name": "LDA", "program": "dft", "in_general": "The crystal is relaxed with density functional theory in a plane-wave PAW code, using LDA, the local density approximation, with spin. DFT starts from a learned potential's guess (PET-MAD or PET-OMat) where that lies near the starting structure, and from the starting structure too where the guess goes far. A few collinear magnetic orders are tried wherever a moment survives, and the relaxation keeps the starting symmetry unless such an order lowers it. All this is at 0 K, for perfectly ordered crystals, without zero-point energy, spin–orbit coupling, a Hubbard U or long-range dispersion forces.", "caveats": ["Its PAW files were made for PBE, and in tests two programs' LDA formation energies typically differed by 0.01 eV per atom, and by 0.02 in oxides."]}, "values": {"volume_Å3_per_atom": 11.62, "density_g_per_cm3": 3.45, "formation_energy_eV_per_atom": -2.393, "band_gap_eV": 2.04, "least_direct_gap_eV": 2.08, "magnetic_order": "antiferromagnetic", "net_spin_moment_μB_per_formula_unit": 0.0, "largest_atomic_spin_moment_μB": 3.76}, "structure": {"cell": {"a": 8.116}, "sites": [["Be", "6c", 0.25, 0.5, 0], ["Mn", "8e", 0.1647, 0.1647, 0.1647], ["Si", "6d", 0.25, 0, 0.5], ["O", "24i", 0.0905, 0.3607, 0.6382], ["S", "2a", 0, 0, 0]], "relaxed_in": "LDA", "starting_structure": "a calculated one from the Materials Project", "before_relaxation": {"space_group": "P-43n", "cell": {"a": 8.387}, "sites": [["Be", "6c", 0.25, 0.5, 0], ["Mn", "8e", 0.1713, 0.1713, 0.1713], ["Si", "6d", 0.25, 0, 0.5], ["O", "24i", 0.0818, 0.3583, 0.6416], ["S", "2a", 0, 0, 0]]}}, "notes_on_the_results": {"notes": ["Relaxed Be₃Mn₄Si₃O₁₂S: space group P-43n, 46 atoms in the primitive cell, 11.62 Å³ per atom, 3.45 g/cm³", "Neighbours: Be has 4 O at 1.61 Å [BeO₄ tetrahedron]. Mn has 3 O at 2.01 Å and 1 S at 2.32 Å [MnO₃S tetrahedron, angles 101 to 117°]. Si has 4 O at 1.63 Å [SiO₄ tetrahedron]. O has 1 Be at 1.61 Å, 1 Si at 1.63 Å and 1 Mn at 2.01 Å. S has 4 Mn at 2.32 Å. The shortest Be–Si distance is 2.87 Å, Be–Mn 3.11 Å, Mn–Si 3.11 Å and Mn–Mn 3.78 Å.", "Formation energy: −2.393 eV per atom, from hcp Be (space group P6_3/mmc), α-Mn (space group I-43m), Si (space group Fd-3m), O₂ molecules and orthorhombic S₈ (space group Fddd).", "Magnetism: antiferromagnetic, with no net moment. Spins are opposed in 2/3 of the Mn–Mn pairs at 3.78 Å and in 2/3 at 4.51 Å. The spins form alternating (100) layers, 1.4 to 2.7 Å apart. The moments within atomic spheres, whose radii are about 0.4 of each atom's shortest bond and so grow with it, are Mn ±3.76, O ±0.04 μB.", "This is the lowest state found from 22 collinear starts. On the structure relaxed from parallel spins, rougher runs with fewer k-points give the states these energies in meV per Mn, by the share of Mn–Mn pairs that are opposed: this order (2/3 at 3.89 Å, 2/3 at 4.49 Å and 2/3 at 6.07 Å), −86; 2/3 at 3.89 Å, half at 4.49 Å and 2/3 at 6.07 Å, −86; 2/3 at 3.89 Å, 2/3 at 4.49 Å and 1/3 at 6.07 Å, −86; 2/3 at 3.89 Å, 1/3 at 4.49 Å and 2/3 at 6.07 Å, −85; parallel, 0. With each relaxed and with the full k-points, this state lies 99 meV per Mn below parallel spins. The list leaves out further states, from −85 up.", "This order strains the crystal by up to 0.3%, which is averaged out in the structure above.", "Band gap (LDA): 2.04 eV, indirect, from M to Γ. The least direct gap is 2.08 eV, at Γ."]}, "run_times": {"this_calculation": ["The learned potential PET-OMat, first guess at the structure, which DFT may not use (46 atoms): 10 s on 4 vCPUs (Intel Xeon).", "LDA single point, 6 runs (46 atoms, spin-polarised): from 15 s (16 k-points, light settings) to 28 s (3×3×3 k-mesh) on 4 vCPUs (AMD EPYC), summing to 2.0 min.", "LDA single point, 21 runs (spin-polarised): from 8 s (92 atoms, 2×2×2 k-mesh, light settings) to 42 s (46 atoms, 5×5×5 k-mesh) on 16 vCPUs, summing to 6.9 min.", "LDA relaxation, 3 runs (46 atoms, 3×3×3 k-mesh, spin-polarised): from 15 s (5 steps) to 49 s (6 steps) on 16 vCPUs, summing to 92 s.", "LDA single point with band energies, 2 runs (46 atoms, 5×5×5 k-mesh, spin-polarised): 98 s (bands at 27 k-points) and 4.7 min (bands at 71 k-points) on 16 vCPUs (Intel Xeon).", "Together these used 4.1 vCPU-hours."]}}